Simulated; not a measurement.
{"formula": "Li4MgTeO6", "space_group": "C2", "property": "spin–orbit splittings at the band edges", "method": {"name": "r²SCAN with spin–orbit coupling", "program": "dft", "known_error": "In our tests on 11 semiconductors with no atom heavier than tellurium, r²SCAN's split-off energies were typically 5% under the measured ones (in Carrier and Wei, arXiv:cond-mat/0403409), while its gaps are usually too narrow, and its spin splittings have had only one test against measurement (Sakano et al., arXiv:1205.3005)."}, "notes": ["The bands, and so the gap, were made self-consistent with spin–orbit coupling, with no atom moved.", "Coordinates of k are in the reciprocal axes of the conventional cell.", "The remaining notes are on the crystal's structure and ground state.", "The gap in r²SCAN is typically 20 to 30% too narrow, by our tests."], "values": {"r²SCAN_gap_without_the_coupling_eV": 4.27, "r²SCAN_gap_with_the_coupling_eV": 4.28, "valence_top_at": "zone-boundary point k = (0, 1, 0)", "conduction_bottom_at": "Γ", "valence_spin_splitting_meV": 0, "valence_spin_splitting_coefficient_α_eV_Å": "under 0.05", "conduction_spin_splitting_meV": 0, "conduction_spin_splitting_coefficient_α_eV_Å": "under 0.05"}, "structure": {"cell": {"a": 5.16, "b": 8.888, "c": 5.129, "beta": 110.13}, "sites": [["Li", "2a", 0, 0, 0], ["Li", "2a", 0, 0.3222, 0], ["Li", "2a", 0, 0.6575, 0], ["Li", "2b", 0, 0.16, 0.5], ["Mg", "2b", 0, 0.8276, 0.5], ["Te", "2b", 0, 0.4935, 0.5], ["O", "4c", 0.2242, 0.6504, 0.7333], ["O", "4c", 0.2312, 0.4902, 0.2751], ["O", "4c", 0.2381, 0.342, 0.7323]], "relaxed_in": "r²SCAN", "starting_structure": "a calculated one from the Open Quantum Materials Database"}, "ground_state": {"method": "r²SCAN", "program": "dft", "energy_above_hull_meV_per_atom": 0, "magnetic_order": "none"}, "notes_on_the_results": {"notes": ["Without the coupling, neither edge is a threefold level that lies clear of the other bands, so no split-off energy is given.", "Spins at the valence edge: the band's two branches lie within 1 meV of each other. Near the zone-boundary point k = (0, 1, 0) they have no splitting that is linear in k, or one with a coefficient under 0.05 eV Å. The fit gives about 0.008, which is too small to be resolved here.", "Spins at the conduction edge: the band's two branches lie within 1 meV of each other. Near Γ they have no splitting that is linear in k, or one with a coefficient under 0.05 eV Å."]}, "run_times": {"this_property": ["r²SCAN+SOC single point with band energies (12 atoms, 100 k-points, with a search for the band edges over many further k-points): 20 s on 16 vCPUs (Intel Xeon)."]}}